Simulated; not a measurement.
{"formula": "CuGa(SO4)2", "space_group": "C2/m", "property": "effective masses", "method": {"name": "r²SCAN without spin–orbit coupling or phonons, as the bare bands' conductivity masses, averaged over each edge's carriers at 300 K", "program": "The DFT code and BoltzTraP2 26.3.1"}, "notes": ["A carrier's mass is the harmonic mean over directions.", "The distance to the next band is the least at one k-point, among the states within 0.1 eV of the edge.", "Coordinates of k are in the reciprocal axes of the conventional cell.", "The remaining notes are on the crystal's structure and ground state.", "r²SCAN binds monovalent Cu in oxides too weakly against divalent Cu and the metal, by about 0.1 eV for each Cu atom in our test against measurement. So it makes Cu₂O unstable against CuO and Cu, though the real one is stable.", "r²SCAN puts Cu's and Ag's filled d levels too high, so such a compound's gap is typically 0.8 to 1.5 eV too narrow, and can close."], "caution": "Some of these results are doubtful; see the notes after them.", "structure": {"cell": {"a": 8.051, "b": 5.131, "c": 7.43, "beta": 99.29}, "sites": [["Cu", "2a", 0, 0, 0], ["Ga", "2c", 0, 0, 0.5], ["S", "4i", 0.3256, 0, 0.2922], ["O", "4i", 0.2254, 0, 0.1109], ["O", "4i", 0.226, 0, 0.4422], ["O", "8j", 0.064, 0.2655, 0.6899]], "relaxed_in": "r²SCAN", "starting_structure": "a calculated one, made by putting other elements into a structure from the Materials Project or the Crystallography Open Database and relaxing it with the learned potential PET-OMat"}, "values": {"electron_mass_mₑ": 0.55, "electron_masses_by_direction_mₑ": {"along b": 0.45, "at 2° from [101]": 0.48, "at 7° from [10−1]": 0.85}, "electron_density_of_states_mass_mₑ": 0.56, "effective_density_of_conduction_states_at_300_K_per_cm3": 1.1e+19, "conduction_bottom_at": "Γ", "distance_to_the_next_conduction_band_eV": 2.36, "hole_mass_mₑ": 14, "hole_masses_by_direction_mₑ": {"along b": 6.8, "along [101]": 22, "at 6° from [10−1]": 46}, "hole_density_of_states_mass_mₑ": 18, "effective_density_of_valence_states_at_300_K_per_cm3": 2e+21, "valence_top_at": "near k = (0, 0.57, 0.5)", "distance_to_the_next_valence_band_eV": 0.26}, "ground_state": {"method": "r²SCAN", "program": "dft", "energy_above_hull_meV_per_atom": 41, "magnetic_order": "none"}, "notes_on_the_results": {"notes": ["The gap of these bands, 2.16 eV, is well under HSE06's with spin–orbit coupling, 3.72, so their edges may be other states than the real ones, or have other shapes."], "on_the_method": {"known_error": "We have no test on bands as narrow as its holes', whose masses depend strongly on the functional, and whose real carriers often hop as small polarons."}}, "run_times": {"this_property": ["r²SCAN single point with band energies, 5 runs (12 atoms, 64 k-points): from 7 s (bands at 113 k-points) to 17 s (bands at 320 k-points) on 16 vCPUs (AMD EPYC), summing to 52 s.", "BoltzTraP2, band interpolation and Boltzmann transport (12 atoms, 4 bands, 475 irreducible k-points): 6 s on 4 vCPUs (AMD EPYC).", "Together these used 14 vCPU-minutes."]}}